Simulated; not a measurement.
{"formula": "V2O5", "space_group": "P2_1/c", "property": "Bader charges", "method": {"name": "r²SCAN+rVV10, with Bader's analysis of the density", "program": "our DFT code", "known_error": "In our tests on over 100 crystals, our DFT code's and VASP's mean charges of an element differed by 0.01 e in the median, and by about 0.3 e at most, in perchlorates, where our DFT code's match a calculation with all the electrons."}, "notes": ["Sites are numbered by element in the order of the structure's list, and are given only where an element's atoms differ by 0.05 e or more.", "A Bader charge is not an oxidation state: in a salt it's usually smaller, and in an alloy it also counts how the atoms share the space.", "Our own script averages the atoms' charges, and gives any maximum of the density on a bond between two like atoms of a non-metal or metalloid to those atoms.", "The remaining notes are on the crystal's structure and ground state.", "In our tests on thirteen oxides of pentavalent V, the gap in r²SCAN was from 13% narrower than the measured one to 30% wider, and more often wider."], "caution": "The crystal's structure or ground state is in some doubt; see the notes after the results.", "values": {"mean_charges_e": {"V": 2.32, "O": -0.93}, "charges_of_unlike_sites_e": {"O1": -1.02, "O2": -0.92, "O3": -0.95, "O4": -0.8, "O5": -0.94}, "mean_basin_volumes_Å3": {"V": 7.1, "O": 14.3}}, "structure": {"cell": {"a": 9.756, "b": 5.182, "c": 7.327, "beta": 112.77}, "sites": [["V", "4e", 0.1111, 0.041, 0.2915], ["V", "4e", 0.3798, 0.7073, 0.2112], ["O", "4e", 0.0444, 0.1425, 0.7226], ["O", "4e", 0.1828, 0.5704, 0.6378], ["O", "4e", 0.2398, 0.479, 1.0226], ["O", "4e", 0.3621, -0.1183, 0.9107], ["O", "4e", 0.4727, 0.479, 0.7888]], "relaxed_in": "r²SCAN+rVV10", "starting_structure": "a calculated one from the Materials Project"}, "ground_state": {"method": "r²SCAN+rVV10", "program": "our DFT code", "energy_above_hull_meV_per_atom": 39, "magnetic_order": "none"}, "notes_on_the_results": {"notes": ["The remaining notes are on the crystal's structure and ground state.", "The crystal's relaxation moved far from the starting structure.", "The crystal's strongest bonds, judged by their lengths, formed layers before its relaxation, and now form a three-dimensional network.", "The crystal lies 39 meV per atom above another structure of this formula, one from our own calculations in space group P4/n.", "Another structure of this formula, a measured one (COD 2020756) in space group Pmmn, lies 26 meV per atom below the crystal."]}, "run_times": {"this_property": ["Our DFT code, r²SCAN+rVV10 single point with Bader charges (28 atoms, 120 k-points): 22 s on 16 vCPUs (AMD EPYC)."]}}